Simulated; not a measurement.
{"formula": "Ba5Pd2Sn", "space_group": "I4/mcm", "property": "electric field gradients and quadrupole couplings", "method": {"name": "r²SCAN", "program": "our DFT code", "known_error": "These runs use our DFT code's usual PAW data, as the ground state did."}, "notes": ["The gradients are for atoms at rest. Vzz is the tensor's principal value of largest size. A coupling is the size of eQVzz/h, for the isotope's tabulated quadrupole moment Q (Stone, IAEA, INDC(NDS)-0833, 2021). A site's number counts its element's sites in the structure's order.", "Spin–orbit coupling is left out, which can move the gradients at and beside Sn. In our tests it moved some heavy elements' by next to nothing, and Bi's in Bi₂Se₃ by over half.", "The gradients are those of the magnetic state, whose order, uneven filling of the orbitals or slight distortion can give a site a gradient or an asymmetry that the structure's symmetry forbids. Where it makes a site's atoms differ, the largest is given. An NQR line leaves out the hyperfine field of that order, which would split it."], "caution": "Some of these results are doubtful; see the notes after them.", "structure": {"cell": {"a": 8.75, "c": 15.824}, "sites": [["Ba", "4c", 0, 0, 0], ["Ba", "16l", 0.1701, 0.6701, 0.1378], ["Pd", "8h", 0.3833, 0.8833, 0], ["Sn", "4a", 0, 0, 0.25]], "relaxed_in": "r²SCAN", "starting_structure": "a calculated one from the Alexandria database"}, "values": {"sites": {"Ba1": {"Vzz_1e21_V_per_m2": -1.19, "asymmetry": 0.0, "Vzz_axis": "along c", "isotope": "137Ba", "quadrupole_coupling_size_MHz": 6.77, "highest_NQR_line_MHz": 3.38}, "Ba2": {"Vzz_1e21_V_per_m2": 3.46, "asymmetry": 0.55, "Vzz_axis": "towards a neighbouring Pd", "isotope": "137Ba", "quadrupole_coupling_size_MHz": 19.7, "highest_NQR_line_MHz": 10.4}, "Pd": {"Vzz_1e21_V_per_m2": -7.22, "asymmetry": 0.06, "isotope": "105Pd", "quadrupole_coupling_size_MHz": 115, "highest_NQR_line_MHz": 34.6}, "Sn": {"Vzz_1e21_V_per_m2": -0.74, "asymmetry": 0.0}}}, "ground_state": {"method": "r²SCAN", "program": "our DFT code", "energy_above_hull_meV_per_atom": 21, "magnetic_order": "ferromagnetic", "kind_of_order_is_decided_in_this_method": false}, "notes_on_the_results": {"notes": ["The gradient at Pd is what is left of large parts that cancel. In our repeats of gradients over 0.3 × 10²¹ V/m² that passed our other checks, our DFT code's and VASP's sizes differed by over a quarter at 3 of 36 sites of Pd.", "At Pd and Sn, a coarser mesh of k-points may change the gradient by up to a quarter, or by 0.04 × 10²¹ V/m² where it is small.", "The remaining notes are on the crystal's structure and ground state.", "The magnetic order is undecided, since a rougher run with opposed spins, which are slight within the atomic spheres, ended near or below parallel spins and wasn't followed up. DFT often gives a metal weak moments that the real one lacks, so this one's may not be real."]}, "run_times": {"this_property": ["Our DFT code, r²SCAN single point with electric field gradients (16 atoms, 392 k-points, spin-polarised): 2.6 min on 16 vCPUs (Intel Xeon).", "Our DFT code, r²SCAN single point with electric field gradients on a coarser k-mesh as a check (16 atoms, 144 k-points, spin-polarised): 2.9 min on 4 vCPUs (Intel Xeon).", "Together these used 54 vCPU-minutes."]}}